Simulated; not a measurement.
{"material": "MgNi6Si6", "space_group": "P6/mmm (191)", "method": "Plane-wave PAW DFT in our DFT code, on a perfect, fully ordered crystal, which may really be disordered, or stable only at another pressure or temperature. The main method, r²SCAN, relaxed it at 0 K within its space group, and searched its primitive cell for a lower electronic or magnetic state. Its Fermi surface is in r²SCAN, PBEsol, LAK (the meta-GGA of Lebeda, Aschebrock and Kümmel) and HSE06, all from that structure and any moments, with no further search. Spin–orbit coupling is left out unless it's named. The interpolated bands were cut into sheets at a row of energies, for a thermal mean at 295 K, and Chambers's formula was summed over the electrons' semiclassical orbits on them, without magnetic breakdown. Except in any section on phonons, the scattering isn't calculated. Every state is assumed to have either the same mean free path λ or the same relaxation time, whose size then cancels from the weak-field Hall coefficient. In r²SCAN, PBEsol, LAK and HSE06 the sheets are the program's coarser ones, since the run with the usual ones failed. The Hall tensors for assumed scattering in r²SCAN, PBEsol, LAK and HSE06, at 295 K, and any bands' parts of them, come instead from further runs, in which our own code summed the weak-field limit of Chambers's formula over the sheets' triangles, with no orbits. Those sheets were cut at the usual accuracy.", "definitions": "The Hall tensor R is that of E = (R B) × J, and is negative for electrons. Its mean is a third of its trace. The Hall density is 1/|eR|, from that mean, and counts the carriers only for a single round pocket. ρλ is the resistivity times an equal path, and its mean is that of the mean conductivity. The Hall mobility is the size of the mean R over the mean resistivity, so in an anisotropic metal it mixes directions. It's left out where the anisotropy is extreme, or puts it above the mobility for every choice of axes. The ballistic conductance is per area of the named plane. x lies along a, y in the plane of a and b, and z at right angles to both.", "tests": "Our tests, as shares of a Hall tensor's largest component (or of 0.5e-10 m³/C, if that is more), for assumed scattering: in the main method, finer meshes and sheets moved about 4,000 metals' tensors at 0 K by a median 0.3%, about one in 100 by over 10%, and the worst by 56%. Our own sum over the triangles stands in for the orbits where the usual sheets failed, where ρλ differs over tenfold between directions, or where the tensors at 0 and 295 K lie very far apart. In PBEsol, VASP with BoltzTraP2 repeated 131 cells of up to 8 atoms within a median 2.5% for equal paths and 5% for equal times, though a tenth were over about 20% off, and the worst 73%. The finer settings moved the mean transverse magnetoresistance at 100 T nm by a median 0.3% of itself and up to 20%, where it's over 0.001%. HSE06's k-mesh is twice as coarse as the others', and neither it nor the phonons' meshes were tested.", "lab_check": "Our Hall coefficients missed their lab check, which was fixed beforehand for equal paths. In 15 nonmagnetic compounds at room temperature, two of them silicides and none an aluminide, the main method's differed from the measured ones by a median 59%, with one sign wrong, and 5 of 14 elements' signs were wrong too. For equal times the compounds' differed by 57%, with no sign wrong. With the phonons' own scattering they differed by 39%, with no sign wrong, in the 14 that gave a value. Most of the measurements are of films or were read off figures, and three doubtful ones were left out. Other studies of three of our worst misses, which we looked for only afterwards, differ from those used by up to tenfold and lie nearer to ours, so these figures may overstate our errors up to twofold.", "doubts": ["Some of these results are doubtful; see the notes after them."], "with_the_phonons'_scattering": "Its phonons weren't calculated, so its stability is unchecked too.", "Hall_coefficient_at_295_K_for_assumed_scattering_1e-10_m3_C": {"r²SCAN": {"equal_mean_free_paths": {"field along a": -1.58, "field along c": -4.16, "mean": -2.44}, "equal_relaxation_times": {"field along a": -1.48, "field along c": 1.89, "mean": -0.356}}, "PBEsol": {"equal_mean_free_paths": {"field along a": -1.59, "field along c": -5.19, "mean": -2.79}, "equal_relaxation_times": {"field along a": -1.83, "field along c": 0.507, "mean": -1.05}}, "LAK": {"equal_mean_free_paths": {"field along a": -1.79, "field along c": -4.58, "mean": -2.72}, "equal_relaxation_times": {"field along a": -1.5, "field along c": 1.12, "mean": -0.625}}, "HSE06": {"equal_mean_free_paths": {"field along a": -1.73, "field along c": -5.3, "mean": -2.92}, "equal_relaxation_times": {"field along a": -1.17, "field along c": -0.346, "mean": -0.898}}}, "its_mean_for_equal_paths": {"sign": "All 4 methods with a value have it negative, though they share that assumption.", "range_across_methods_1e-10_m3_C": 0.48, "as_percent_of_their_mean_size": 18.0}, "from_that_mean": {"r²SCAN": {"sign": "as of electrons", "Hall_density_1e22_per_cm3": 2.55, "Hall_density_per_atom": 0.305, "Hall_mobility_for_each_nm_of_path_cm2_V_s": 1.65}, "PBEsol": {"sign": "as of electrons", "Hall_density_1e22_per_cm3": 2.24, "Hall_density_per_atom": 0.267, "Hall_mobility_for_each_nm_of_path_cm2_V_s": 1.95}, "LAK": {"sign": "as of electrons", "Hall_density_1e22_per_cm3": 2.3, "Hall_density_per_atom": 0.274, "Hall_mobility_for_each_nm_of_path_cm2_V_s": 1.82}, "HSE06": {"sign": "as of electrons", "Hall_density_1e22_per_cm3": 2.14, "Hall_density_per_atom": 0.255, "Hall_mobility_for_each_nm_of_path_cm2_V_s": 1.97}}, "by_band_in_r²SCAN_for_equal_paths": {"about": "The bands near the Fermi level, upwards in energy, but for those with next to no part. Two that a screw axis sticks together on a face of the zone count as one.", "bands": [{"percent_of_the_conductivity": 0.4, "part_of_the_mean_Hall_coefficient_1e-10_m3_C": 0.763}, {"percent_of_the_conductivity": 6.7, "part_of_the_mean_Hall_coefficient_1e-10_m3_C": 1.14}, {"percent_of_the_conductivity": 37.9, "part_of_the_mean_Hall_coefficient_1e-10_m3_C": 0.151}, {"percent_of_the_conductivity": 34.1, "part_of_the_mean_Hall_coefficient_1e-10_m3_C": -2.77}, {"percent_of_the_conductivity": 20.9, "part_of_the_mean_Hall_coefficient_1e-10_m3_C": -1.73}]}, "magnetoresistance": {"about": "The rise of the resistivity in a field, in % and to no finer than 0.001, for equal paths. It depends only on the field times the path. A mean is over fields and currents along x, y and z. These values have no lab check.", "transverse_mean": {"r²SCAN": {"100 T nm": 2.1, "1000 T nm": 50.0}, "PBEsol": {"100 T nm": 2.2, "1000 T nm": 54.0}, "LAK": {"100 T nm": 1.9, "1000 T nm": 47.0}, "HSE06": {"100 T nm": 2.0, "1000 T nm": 49.0}}, "longitudinal_mean": {"r²SCAN": {"100 T nm": 1.1, "1000 T nm": 20.0}, "PBEsol": {"100 T nm": 1.1, "1000 T nm": 21.0}, "LAK": {"100 T nm": 1.0, "1000 T nm": 19.0}, "HSE06": {"100 T nm": 1.1, "1000 T nm": 19.0}}, "in_r²SCAN_at_100_T_nm": {"field along x": {"current along x": 1.5, "current along y": 3.6, "current along z": 0.69}, "field along y": {"current along x": 3.6, "current along y": 1.5, "current along z": 0.68}, "field along z": {"current along x": 1.9, "current along y": 1.9, "current along z": 0.17}}}, "Fermi_surface": {"r²SCAN": {"rho_lambda_1e-16_ohm_m2": {"along a": 23.7, "along c": 8.42, "mean": 14.8}, "mean_speed_1e5_m_s": 5.07, "ballistic_conductance_1e15_S_m2": {"(0001)": 0.704, "(10-10)": 0.36, "(11-20)": 0.365, "(10-11)": 0.491}}, "PBEsol": {"rho_lambda_1e-16_ohm_m2": {"along a": 22.6, "along c": 8.25, "mean": 14.3}, "mean_speed_1e5_m_s": 4.74, "ballistic_conductance_1e15_S_m2": {"(0001)": 0.724, "(10-10)": 0.379, "(11-20)": 0.383, "(10-11)": 0.506}}, "LAK": {"rho_lambda_1e-16_ohm_m2": {"along a": 24.7, "along c": 8.37, "mean": 15.0}, "mean_speed_1e5_m_s": 5.17, "ballistic_conductance_1e15_S_m2": {"(0001)": 0.701, "(10-10)": 0.346, "(11-20)": 0.35, "(10-11)": 0.486}}, "HSE06": {"rho_lambda_1e-16_ohm_m2": {"along a": 24.0, "along c": 8.42, "mean": 14.8}, "mean_speed_1e5_m_s": 6.59, "ballistic_conductance_1e15_S_m2": {"(0001)": 0.7, "(10-10)": 0.356, "(11-20)": 0.361, "(10-11)": 0.489}}}, "at_0_K": {"Hall_coefficient_1e-10_m3_C": {"r²SCAN": {"equal_mean_free_paths": {"field along a": -1.94, "field along c": -2.68, "mean": -2.19}, "equal_relaxation_times": {"field along a": -1.6, "field along c": 3.1, "mean": -0.032}}}, "largest_change_of_a_component_with_finer_meshes_and_sheets_in_r²SCAN": {"equal_mean_free_paths": {"1e-10_m3_C": 0.022, "percent_of_the_largest_component": 0.8}, "equal_relaxation_times": {"1e-10_m3_C": 0.011, "percent_of_the_largest_component": 0.4}}}, "copper_calculated_likewise": {"Hall_coefficient_at_295_K_1e-10_m3_C": {"with_the_phonons'_scattering": {"r²SCAN": -0.399, "PBEsol": -0.389, "RPBE": -0.477}, "equal_mean_free_paths": {"r²SCAN": -0.357, "PBEsol": -0.358, "LAK": -0.35, "HSE06": -0.375}, "equal_relaxation_times": {"r²SCAN": -0.452, "PBEsol": -0.453, "LAK": -0.444, "HSE06": -0.472}}, "transverse_magnetoresistance_at_100_T_nm_percent": {"r²SCAN": 0.027, "PBEsol": 0.027, "LAK": 0.027, "HSE06": 0.028}}, "structure_in_r²SCAN": {"conventional_cell": {"lengths_A": [4.8554, 4.8554, 7.5934], "angles_deg": [90.0, 90.0, 120.0]}, "primitive_vectors_A": [[4.8554, 0.0, 0.0], [-2.4277, 4.2049, 0.0], [0.0, 0.0, 7.5934]], "fractional_sites": [["Mg", 0.0, 0.0, 0.0], ["Ni", 0.5, 0.0, 0.2505], ["Ni", 0.0, 0.5, 0.2505], ["Ni", 0.5, 0.5, 0.2505], ["Ni", 0.0, 0.5, 0.7495], ["Ni", 0.5, 0.0, 0.7495], ["Ni", 0.5, 0.5, 0.7495], ["Si", 0.3333, 0.6667, 0.0], ["Si", 0.6667, 0.3333, 0.0], ["Si", 0.3333, 0.6667, 0.5], ["Si", 0.6667, 0.3333, 0.5], ["Si", 0.0, 0.0, 0.3462], ["Si", 0.0, 0.0, 0.6538]]}, "notes_on_the_results": {"doubts": ["In HSE06 the program warned of a possible lower state, with a gap or unpaired spins, though true metals can get that warning too. None was searched for.", "For a field along at least one axis, the Hall coefficient's sign depends on the scattering.", "In r²SCAN its ρλ differs 2.8-fold between directions, so a polycrystal's Hall coefficient can lie far from this mean."]}, "run_times": ["r²SCAN relaxation of the crystal, with a search for lower electronic states, in our DFT code (13 atoms): 91 s on 32 vCPUs (Intel Xeon).", "r²SCAN Fermi sheets at 295 K, with their orbits in a magnetic field, in our DFT code, in which at least one calculation stopped for want of memory: 98 s on 16 vCPUs (Intel Xeon).", "r²SCAN Fermi sheets at 295 K, with their orbits in a magnetic field, in our DFT code (13 atoms): 121 s on 16 vCPUs (Intel Xeon).", "r²SCAN Fermi sheets at 0 K, with their orbits in a magnetic field, in our DFT code, 2 runs (13 atoms): 47 to 96 s each on 16 vCPUs (AMD EPYC 9755).", "PBEsol Fermi sheets at 295 K, with their orbits in a magnetic field, in our DFT code, in which at least one calculation stopped for want of memory: 142 s on 16 vCPUs (AMD EPYC 9755).", "PBEsol Fermi sheets at 295 K, with their orbits in a magnetic field, in our DFT code (13 atoms): 81 s on 16 vCPUs (Intel Xeon).", "LAK Fermi sheets at 295 K, with their orbits in a magnetic field, in our DFT code, in which at least one calculation stopped for want of memory: 68 s on 16 vCPUs (AMD EPYC).", "LAK Fermi sheets at 295 K, with their orbits in a magnetic field, in our DFT code (13 atoms): 71 s on 16 vCPUs (Intel Xeon).", "HSE06 Fermi sheets at 295 K, with their orbits in a magnetic field, in our DFT code, in which at least one calculation stopped for want of memory: 203 s on 16 vCPUs (AMD EPYC 9755).", "HSE06 Fermi sheets at 295 K, with their orbits in a magnetic field, in our DFT code (13 atoms): 54 s on 16 vCPUs (AMD EPYC).", "r²SCAN Fermi sheets at 295 K, for the sum over their triangles, in our DFT code (13 atoms): 1,093 s on 16 vCPUs (Intel Xeon).", "PBEsol Fermi sheets at 295 K, for the sum over their triangles, in our DFT code, 2 runs (13 atoms): 51 to 227 s each on 16 vCPUs (AMD EPYC).", "LAK Fermi sheets at 295 K, for the sum over their triangles, in our DFT code, 2 runs (13 atoms): 46 to 422 s each on 16 vCPUs (AMD EPYC, Intel Xeon).", "HSE06 Fermi sheets at 295 K, for the sum over their triangles, in our DFT code, 2 runs (13 atoms): 81 to 449 s each on 16 vCPUs (AMD EPYC)."]}